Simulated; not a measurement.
{"formula": "KLiTiS3", "space_group": "C2/c", "property": "relaxed structure and formation energy", "method": {"name": "r²SCAN", "program": "dft", "known_error": "On compounds other than oxides and halides in our tests, it missed measured formation enthalpies by 0.06 eV per atom and volumes by 1.6% on average. Its competing phases and elements may have used any of our builds. Put on one zero, their energies agreed within 0.13 meV per atom in nine of ten, but about one magnetic run in fifty ended in another state."}, "notes": ["A learned potential took the relaxation's first steps, and DFT finished it. No distortion of lower symmetry was looked for, except any that an order of spins or orbitals brings, so the crystal may be unstable against one.", "The hull is built from a list of measured and predicted phases of these elements, in the same method. Most of those were relaxed by a learned potential and then loosely by DFT, which in a few left the potential's cell as it was.", "In our tests the cohesive energies of 22 transition metals missed by 0.4 eV per atom on average, and a compound carries its elements' errors in proportion.", "A label such as S1 counts that element's sites, in the structure's order.", "Our list of phases has no other structure of this formula, so none was compared.", "The gap in r²SCAN is typically 20 to 30% too narrow, by our tests."], "structure": {"cell": {"a": 6.657, "b": 12.508, "c": 6.49, "beta": 100.72}, "sites": [["K", "4e", 0, 0.2444, 0.25], ["Li", "4e", 0, 0.9297, 0.25], ["Ti", "4e", 0, 0.5569, 0.25], ["S", "4e", 0, 0.7334, 0.25], ["S", "8f", 0.238, 0.467, 0.5049]], "relaxed_in": "r²SCAN", "before_relaxation": {"source": "a calculated one, made by putting other elements into a structure from the Materials Project or the Crystallography Open Database and relaxing it with the learned potential PET-OMat", "space_group": "C2/c", "cell": {"a": 6.694, "b": 12.546, "c": 6.526, "beta": 99.15}, "sites": [["K", "4e", 0, 0.2432, 0.25], ["Li", "4e", 0, 0.9308, 0.25], ["Ti", "4e", 0, 0.557, 0.25], ["S", "4e", 0, 0.7339, 0.25], ["S", "8f", 0.2379, 0.4699, 0.5025]]}}, "values": {"formation_energy_eV_per_atom": -1.576, "energy_above_hull_meV_per_atom": 0, "cohesive_energy_eV_per_atom": 4.24, "band_gap_eV": 1.32, "gap_is_direct": true, "least_direct_gap_eV": 1.32, "density_g_per_cm3": 2.38, "volume_Å3_per_atom": 22.13, "magnetic_order": "none", "dimensions_of_bonding": 3, "is_polar": false, "nearest_neighbours_Å": {"Ti–S": 2.21, "Li–S": 2.46, "K–S": 3.26}, "neighbours": {"K": "8 S at 3.26 to 3.47 Å [KS₈ cube]", "Li": "5 S (1 at 2.46, 2 at 2.49 and 2 at 2.66 Å) [LiS₅ trigonal bipyramid]", "Ti": "5 S (1 at 2.21, 2 at 2.35 and 2 at 2.46 Å) [TiS₅ trigonal bipyramid]", "S1": "1 Ti at 2.21 Å, 1 Li at 2.46 Å and 4 K (2 at 3.26 and 2 at 3.33 Å)", "S2": "2 Ti at 2.35 and 2.46 Å, 2 Li at 2.49 and 2.66 Å and 2 K at 3.40 and 3.47 Å"}, "shortest_distances_of_other_pairs_Å": {"Ti–Ti": 3.54, "Li–Ti": 3.69, "Li–Li": 3.69, "K–Li": 3.91, "K–Ti": 3.91}, "lowest_mixture_of_other_formulas": [{"formula": "K2TiS3", "space_group": "C2/c", "share_of_atoms": 0.5, "formation_energy_eV_per_atom": -1.598, "structure_is_from": "the Materials Project"}, {"formula": "Li2TiS3", "space_group": "C2/m", "share_of_atoms": 0.5, "formation_energy_eV_per_atom": -1.552, "structure_is_from": "Alexandria"}], "energy_above_that_mixture_meV_per_atom": -1}, "notes_on_the_results": {"notes": ["Through its 5 S, Li shares edges with 2 Li and 2 Ti, and corners with 5 Ti. Through its 5 S, Ti shares edges with 2 Li and 2 Ti, and corners with 5 Li. That count leaves out K.", "The formation energy is relative to bcc K, bcc Li, ω-Ti (lower in r²SCAN than its usual form) and orthorhombic S₈.", "No moments survive from a start with parallel spins.", "The band gap is direct, at Γ."]}, "run_times": {"relaxation_and_ground_state": ["The learned potential PET-MAD, first guess at the structure, which DFT may not use (12 atoms): 13 s on 4 vCPUs (Intel Xeon).", "r²SCAN single point, 2 runs (12 atoms): 14 s (160 k-points) and 16 s (36 k-points, spin-polarised) on 4 vCPUs (AMD EPYC).", "r²SCAN relaxation (12 atoms, 36 k-points, 5 steps): 17 s on 4 vCPUs (AMD EPYC).", "r²SCAN single point with band energies (12 atoms, 36 k-points, bands at 92 k-points): 6 s on 16 vCPUs (AMD EPYC).", "r²SCAN single point with band energies (12 atoms, 36 k-points, bands at 20 k-points): 9 s on 4 vCPUs (Intel Xeon).", "Together these used 6.2 vCPU-minutes."]}}